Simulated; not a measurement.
{"formula": "Na3BiSc2Se6", "space_group": "C2/m", "property": "band gap", "method": {"name": "HSE06, without phonons or spin–orbit coupling, but for the values that name the coupling", "program": "dft", "known_error": "In our tests on 56 compounds of Tl, Pb or Bi, HSE06 without spin–orbit coupling missed the measured gap by 0.5 eV on average, and was usually too wide."}, "notes": ["HSE06's band edges were sought on its k-mesh, at points where the ground state's bands lie at or near their edges, and where its own levels pointed to a narrower gap. So a place that symmetry doesn't fix is usually taken from those bands, and is only rough.", "The change that spin–orbit coupling makes to the gap is from HSE06 made self-consistent with it.", "In our tests on 16 gaps under 4 eV, HSE06 with the coupling was 0.2 eV narrower than measured on average, and it can be 1 eV narrower in an ionic crystal.", "Coordinates of k are in the reciprocal axes of the conventional cell."], "values": {"band_gap_eV": 2.8, "gap_type": "indirect", "valence_top_at": "near k = (0.17, 0.25, 0.08)", "conduction_bottom_at": "zone-boundary point k = (0, 1, 0)", "least_direct_gap_eV": 3.15, "least_direct_gap_at": "near k = (0, 0.5, 0)", "band_gap_with_spin_orbit_eV": 2.52, "least_direct_gap_with_spin_orbit_eV": 2.56}, "structure": {"cell": {"a": 6.986, "b": 12.108, "c": 7.294, "beta": 108.76}, "sites": [["Na", "2a", 0, 0, 0], ["Na", "4g", 0, 0.3394, 0], ["Bi", "2d", 0, 0.5, 0.5], ["Sc", "4h", 0, 0.1677, 0.5], ["Se", "4i", 0.223, 0, 0.7242], ["Se", "8j", 0.2487, 0.1759, 0.2753]], "relaxed_in": "r²SCAN", "starting_structure": "a calculated one from the Alexandria database"}, "ground_state": {"method": "r²SCAN", "program": "dft", "energy_above_hull_meV_per_atom": 10, "band_gap_eV": 2.26, "band_gap_with_spin_orbit_eV": 2.17, "magnetic_order": "none"}, "run_times": {"this_property": ["HSE06 single point with band energies, 2 runs (12 atoms): 20 s (18 k-points, bands at 5 k-points) and 25 s (36 k-points, bands at 6 k-points) on 16 vCPUs (Intel Xeon).", "HSE06+SOC single point with band energies (12 atoms, 18 k-points, bands at 5 k-points): 54 s on 32 vCPUs (AMD EPYC).", "Together these used 41 vCPU-minutes."]}}